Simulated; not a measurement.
{"formula": "CuAl2AsSe2", "space_group": "I-4m2", "property": "lattice thermal conductivity", "of": {"temperature_K": 600}, "method": {"name": "the phonons' Boltzmann equation with three-phonon, four-phonon and isotope scattering, and wave-like tunnelling between branches, on forces from r²SCAN", "program": "The DFT code, phono3py 4.13 and FourPhonon 1.3, with our own scripts for the force constants", "known_error": "In our test of r²SCAN near 300 K on 44 crystals that are bonded in three dimensions, it lay typically 13% above single crystals' measured values and 50% above polycrystals', and one in ten was off by a factor of 2."}, "notes": ["The crystal is taken as perfectly ordered, and any mixing of its elements on one kind of site, as in a solid solution, would usually lower the conductivity, and greatly if their masses differ widely.", "The conductivity is a mean over directions, for the perfect lattice as it is at 0 K, whether or not that survives to this temperature.", "The force constants were fitted to the forces in 156 randomly displaced supercells, with Born charges found by perturbation theory with r²SCAN.", "The strongest bonds set the cubic forces' share, which says little of a loosely held atom.", "The carriers' medians are weighted by the heat that each mode carries, and that of the free path needn't be the product of the other two. These medians follow whichever modes still carry the heat, so more scattering can raise them.", "Branches are counted from the lowest at each wavevector.", "The phonons' mesh has 1,734 wavevectors, and a listed mode's share of the heat is that of all its equivalent wavevectors together. The modes nearest Γ also stand for the longer waves that the mesh misses, so their shares, and those of the lowest frequencies, depend on the mesh. The four-phonon rates are sampled at random, so the lifetime and share of a mode that is scattered mostly that way can be far off.", "Tunnelling between branches is in the conductivity, and is left out of the shares of the heat and of the medians.", "The grains' walls are taken to scatter every phonon. The values by axis within one grain have the bulk crystal's tunnelling.", "Wavevectors q are in the reciprocal axes of the conventional cell.", "The remaining notes are on the crystal's structure and ground state.", "r²SCAN puts Cu's and Ag's filled d levels too high, so such a compound's gap is typically 0.6 to 1.1 eV too narrow, and can close."], "structure": {"cell": {"a": 3.954, "c": 16.907}, "sites": [["Cu", "2a", 0, 0, 0], ["Al", "4e", 0, 0, 0.3344], ["As", "2c", 0, 0.5, 0.25], ["Se", "4f", 0, 0.5, 0.5819]], "relaxed_in": "r²SCAN", "starting_structure": "a calculated one, made by putting other elements into a structure from the Materials Project or the Crystallography Open Database and relaxing it with the learned potential PET-OMat"}, "values": {"conductivity_W_per_m_K": 3.6, "conductivity_by_axis_W_per_m_K": {"a": 4.3, "b": 4.3, "c": 2.2}, "isotopically_pure_conductivity_W_per_m_K": 3.6, "conductivity_in_100_nm_grains_W_per_m_K": 2.3, "conductivity_by_axis_within_one_100_nm_grain_W_per_m_K": {"a": 2.9, "b": 2.9, "c": 1.2}, "frequency_below_which_heat_is_carried_in_100_nm_grains_cm-1": {"50%": 66, "90%": 135}, "percent_of_heat_by_the_lowest_three_branches_in_100_nm_grains": 56, "lattice_thermal_diffusivity_mm2_per_s": 2.0, "isochoric_heat_capacity_MJ_per_m3_K": 1.83, "heat_carriers": {"median_free_path_nm": 37, "median_speed_km_per_s": 2.5, "median_lifetime_ps": 14, "percent_of_heat_capacity_that_carries_half_the_heat": 0.64}, "frequency_below_which_heat_is_carried_cm-1": {"50%": 42, "90%": 112}, "percent_of_heat_by_frequency_cm-1": {"0 to 20": 15, "20 to 40": 34, "40 to 60": 16, "60 to 80": 10, "80 to 100": 11, "100 to 120": 7, "120 to 140": 2, "140 to 160": 1, "over 160": 4}, "percent_of_heat_by_branch": {"1": 28, "2": 27, "3": 15, "4": 9, "5": 8, "6": 3, "7 to 18": 9}, "modes_that_carry_the_most_heat": [{"branch": 1, "at": "q = (1/17, 0, 0)", "equivalent_wavevectors": 4, "frequency_cm-1": 10, "speed_km_per_s": 2.1, "lifetime_ps": 360, "percent_of_heat": 5.2}, {"branch": 3, "at": "q = (1/17, 0, 0)", "equivalent_wavevectors": 4, "frequency_cm-1": 27, "speed_km_per_s": 5.2, "lifetime_ps": 50, "percent_of_heat": 4.5}, {"branch": 2, "at": "q = (1/17, 0, 0)", "equivalent_wavevectors": 4, "frequency_cm-1": 16, "speed_km_per_s": 3.2, "lifetime_ps": 120, "percent_of_heat": 4.1}, {"branch": 1, "at": "q = (1/17, 0, 1/3)", "equivalent_wavevectors": 8, "frequency_cm-1": 21, "speed_km_per_s": 2.5, "lifetime_ps": 66, "percent_of_heat": 3.0}, {"branch": 2, "at": "q = (1/17, 0, 1/3)", "equivalent_wavevectors": 8, "frequency_cm-1": 22, "speed_km_per_s": 2.6, "lifetime_ps": 59, "percent_of_heat": 2.9}, {"branch": 1, "at": "q = (1/17, 1/17, 0)", "equivalent_wavevectors": 4, "frequency_cm-1": 20, "speed_km_per_s": 3.0, "lifetime_ps": 99, "percent_of_heat": 2.7}, {"branch": 1, "at": "q = (2/17, 1/17, 1/3)", "equivalent_wavevectors": 16, "frequency_cm-1": 30, "speed_km_per_s": 2.5, "lifetime_ps": 37, "percent_of_heat": 2.3}, {"branch": 3, "at": "q = (1/17, 0, 1/3)", "equivalent_wavevectors": 8, "frequency_cm-1": 43, "speed_km_per_s": 4.9, "lifetime_ps": 12, "percent_of_heat": 2.1}], "heat_capacity_weighted_anharmonic_linewidth_percent_of_frequency": 3.5, "that_linewidth_without_four_phonon_scattering_percent": 2.0, "cubic_forces_at_classical_thermal_displacements_percent_of_harmonic": 26, "four_phonon_percent_of_heat_carrying_phonons_scattering": 27, "tunnelling_percent_of_conductivity": 4}, "ground_state": {"method": "r²SCAN", "program": "dft", "energy_above_hull_meV_per_atom": 13, "magnetic_order": "none"}, "notes_on_the_results": {"notes": ["The conductivity would be 40% higher without four-phonon scattering, and 1% lower in the relaxation-time approximation.", "Our own correction for the longest sound waves, which phono3py's mesh samples poorly, gives 13% of the conductivity.", "Tunnelling isn't calculated again for the mean values without four-phonon scattering, with one isotope of each element and in grains, but is held at 0.14 W/(m K).", "By the fitted force constants, the lowest optical mode at Γ is 66 cm⁻¹, moving the atoms mostly perpendicular to c, with 40% of its kinetic energy on Cu, 35% on Se, 14% on As and 11% on Al; and the lowest mode of the waves that double the cell, at the zone-boundary point q = (0, 0, 1), is 47 cm⁻¹, moving the atoms mostly perpendicular to c, with 45% of its kinetic energy on Cu, 39% on Se and 11% on As.", "A separate calculation of its harmonic spectrum, by frozen waves, found no imaginary mode at its own wavevectors."]}, "run_times": {"this_property": ["Drawing of randomly displaced supercells: 2 s on 4 vCPUs (Intel Xeon).", "r²SCAN single point, 156 runs: from 11 s (18 atoms, 12 k-points) to 40 s (30 atoms, 12 k-points) on 4 vCPUs (AMD EPYC), summing to 55 min.", "r²SCAN single point, 4 runs (30 atoms): from 16 s (20 k-points) to 21 s (3×3×3 k-mesh) on 16 vCPUs (AMD EPYC), summing to 76 s.", "r²SCAN DFPT permittivity and Born charges with their ground state (6 atoms, 243 k-points, further k-points of its own for the field's response): 20 s on 16 vCPUs (AMD EPYC).", "phono3py and FourPhonon, phonon Boltzmann transport with three-phonon scattering and randomly sampled four-phonon processes, after a fit of force constants to given forces (6 atoms, 1,734 three-phonon q-points): 2.7 min on 16 vCPUs (Intel Xeon).", "Together these used 4.8 vCPU-hours."]}}